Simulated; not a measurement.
{"formula": "SrCaZn2", "space_group": "P4/mmm", "property": "electric field gradients and quadrupole couplings", "method": {"name": "r²SCAN", "program": "dft", "known_error": "In our tests on 74 crystals, 83 quadrupole couplings of various elements lay typically 10% from the measured ones, and within 25% four times in five, though small ones can be far off."}, "notes": ["The gradients are for atoms at rest. Vzz is the tensor's principal value of largest size. A coupling is the size of eQVzz/h, for the isotope's tabulated quadrupole moment Q (Stone, IAEA, INDC(NDS)-0833, 2021)."], "caution": "Some of these results are doubtful; see the notes after them.", "values": {"sites": {"Sr": {"Vzz_1e21_V_per_m2": 2.5, "asymmetry": 0.0, "isotope": "87Sr", "quadrupole_coupling_size_MHz": 18.5, "highest_NQR_line_MHz": 3.08}, "Ca": {"Vzz_1e21_V_per_m2": -0.28, "asymmetry": 0.0, "isotope": "43Ca", "quadrupole_coupling_size_MHz": 0.274, "highest_NQR_line_MHz": 0.059}, "Zn": {"Vzz_1e21_V_per_m2": 1.47, "asymmetry": 0.86, "Vzz_axis": "at right angles to c", "isotope": "67Zn", "quadrupole_coupling_size_MHz": 4.33, "highest_NQR_line_MHz": 1.17}}}, "structure": {"cell": {"a": 5.354, "c": 3.748}, "sites": [["Sr", "1a", 0, 0, 0], ["Ca", "1c", 0.5, 0.5, 0], ["Zn", "2e", 0, 0.5, 0.5]], "relaxed_in": "r²SCAN", "starting_structure": "a calculated one from the Alexandria database"}, "ground_state": {"method": "r²SCAN", "program": "dft", "energy_above_hull_meV_per_atom": 62, "magnetic_order": "none"}, "notes_on_the_results": {"notes": ["At Sr and Ca, a coarser mesh of k-points may change the gradient by up to a quarter, or by 0.04 × 10²¹ V/m² where it is small.", "Where the asymmetry is near 1, Vzz's sign and axis say little.", "The remaining notes are on the crystal's structure and ground state.", "Another structure of this formula, one from the Materials Project in space group Pmc2_1, lies 42 meV per atom below the crystal."]}, "run_times": {"this_property": ["r²SCAN single point with electric field gradients (4 atoms, 9,450 k-points): 19 s on 16 vCPUs (Intel Xeon).", "r²SCAN single point with electric field gradients (4 atoms, 3,630 k-points): 31 s on 4 vCPUs (Intel Xeon).", "Together these used 7.1 vCPU-minutes."]}}